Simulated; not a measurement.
{"formula": "PdSeO4", "space_group": "C2/c", "property": "point defect", "of": {"defect": "Co on Pd's site"}, "method": {"name": "HSE06 supercell at one k-point, with the atoms held where r²SCAN left them after a search in PBEsol, and corrected for its size", "program": "VASP 6.6.1, with our DFT code for the band gap and the permittivities, and pydefect 0.10.1 for the correction", "known_error": "Twelve levels of V to Ni in five semiconductors, none an oxide or halide, lay 0.2 eV too near the valence band on average and up to 0.75."}, "notes": ["Charges from +3 to −3 were calculated, in a supercell of 48 atoms whose images lie 9.9 Å apart. There, at one mean-value k-point, away from Γ, VASP relaxed 38 defect structures with PBEsol, and then, with r²SCAN, the best at each charge that the defect held. A relaxation stops, often at its first step in the second functional, once it is predicted to gain under 4 meV more in the first or 8 meV in the second, and that gain is counted. One that runs out of steps may have up to 50 meV left. The size correction (after Kumagai and Oba) uses a static permittivity of 4.9 to 6.6 by axis.", "VASP then ran HSE06 on four of the defect's structures and on the perfect cell, with the atoms held. Those are the states that were stable in r²SCAN or might become so, with any other spin that lay lowest in PBEsol but that neither of the two could hold, and the hybrid hasn't tested any other charge. The valence-band top is the perfect cell's highest level, moved by r²SCAN's step from its k-point to the true top, and the gap of 3.3 eV is HSE06's by our DFT code.", "Where Co has a partly filled d or f shell, its levels are less sure, since its structures and spins come from semilocal functionals, and a hybrid too can misplace such a shell.", "Only the nearest neighbours are listed, so longer bonds may be left out.", "In such a compound of Pd, HSE06's gap may be too wide as well as too narrow, and the levels' depths err with it.", "The remaining notes are on the crystal's structure and ground state.", "In our tests on compounds of Rh, Ir, Pd, Pt or Au with oxygen or a halogen, the gap in r²SCAN was typically 30 to 50% narrower than HSE06's, which may itself be too wide."], "caution": "Some of these results are doubtful; see the notes after them.", "values": {"host_band_gap_eV": 3.3, "stable_charges": [0], "further_charges_may_be_stable": true, "transition_levels": []}, "structure": {"cell": {"a": 7.961, "b": 5.883, "c": 7.925, "beta": 96.81}, "sites": [["Pd", "4c", 0.25, 0.25, 0], ["Se", "4e", 0, 0.0712, 0.25], ["O", "8f", 0.0186, 0.2311, 0.0799], ["O", "8f", 0.1766, 0.0809, 0.7827]], "relaxed_in": "r²SCAN", "starting_structure": "a calculated one from the Materials Project"}, "ground_state": {"method": "r²SCAN", "program": "our DFT code", "energy_above_hull_meV_per_atom": 77, "magnetic_order": "none"}, "notes_on_the_results": {"notes": ["The study in r²SCAN has these doubts. At a charge of −1 the search missed a lower structure, that of the next charge, so its energy and levels aren't settled. The hybrid ran only on its structures, so a level beside a charge of −1 isn't settled here either.", "The defect is neutral at every Fermi level, with no level found in the gap. No positive state was found to be stable in the gap (though the crossing (+1/0) lies only 0.34 eV inside the valence band). No negative state was found to be stable in the gap (though the crossing (0/−2) lies only 0.36 eV inside the conduction band).", "Counting from the valence-band top, the study from r²SCAN's energies, in the same gap, has (0/−2) at 3.03 eV. Not all of that study's levels are settled.", "At a charge of 0, with three unpaired electrons and 94% of the atoms' spin on one Co, it has 4 O at 1.97 Å, where Pd had 4 O at 2.02 Å.", "At a charge of +1, HSE06 leaves a force of 0.7 eV/Å, net of any in the perfect cell, on an atom of a localised state that misses being stable by 0.34 eV, so that state might gain up to some tenths of an eV by relaxing.", "The remaining notes are on the crystal's structure and ground state.", "Learned potentials relaxed some other structures of this formula and put them higher, and DFT didn't calculate them, so one may still be lower."]}, "run_times": {"this_property": ["Our DFT code, r²SCAN single point (12 atoms, 48 k-points): 10 s on 4 vCPUs (Intel Xeon Platinum 8488C).", "Our DFT code, HSE06 single point with band energies (12 atoms, 48 k-points, bands at 6 k-points): 73 s on 16 vCPUs (AMD EPYC).", "Our DFT code, r²SCAN single point with band energies (12 atoms, 108 k-points, bands at 4 k-points): 9 s on 4 vCPUs (AMD EPYC).", "Our DFT code, r²SCAN DFPT Γ-point phonons, permittivity and Born charges with their ground state (12 atoms, 96 k-points, further k-points of its own for the field's response): 41 s on 16 vCPUs (Intel Xeon).", "pydefect, finite-size charge corrections, 41 runs: 2 to 4 s each on 4 vCPUs, summing to 1.8 min.", "Its runs, timed or not, include those on the perfect crystal, and the semilocal search for the defect's structures."]}}